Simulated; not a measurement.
{"formula": "CrSi2", "space_group": "P6_222", "property": "elastic stiffness", "method": {"name": "r²SCAN, from the stresses under strains of about 1% with the atoms relaxed, at 0 K", "program": "dft", "known_error": "In our tests of r²SCAN on semiconductors and insulators without moments, the bulk modulus was typically 6% from the measured one (167 crystals), and the shear modulus 4%, mostly too high (57)."}, "notes": ["The constants are the independent ones, in Voigt's notation, with x along a and y in the plane of a and b.", "The first three moduli are a polycrystal's, as Hill's means of Reuss's and Voigt's bounds, and they give the sound speeds and the Debye temperature. The hydrostatic bulk modulus is a single crystal's, in the limit of zero pressure. The minimum conductivity is Cahill's estimate of what vibrations alone would carry in the same solid fully disordered, at high temperature, and isn't the crystal's.", "An elastically stable crystal can still have unstable vibrations.", "The remaining notes are on the crystal's structure and ground state.", "A real form can lie above another if it is made at high pressure or temperature. DFT can also misrank two forms, as r²SCAN puts rutile above anatase, and hcp Co above bcc.", "r²SCAN puts the magnetic metals Cr, Fe and Co too low in energy beside many of their compounds, so one that has been made can seem unstable, most of all where that element is among its competing phases.", "In an intermetallic compound, boride, carbide or silicide of a transition metal, the gap in r²SCAN can be too wide as well as too narrow."], "caution": "The crystal's structure or ground state is in some doubt; see the notes after the results.", "values": {"bulk_modulus_GPa": 216, "shear_modulus_GPa": 176, "young_modulus_GPa": 416, "poisson_ratio": 0.18, "elastically_stable": true, "elastic_constants_GPa": {"C11": 452, "C12": 71.2, "C13": 112, "C33": 455, "C44": 169}, "density_g_per_cm3": 5.17, "hydrostatic_bulk_modulus_GPa": 216, "bulk_modulus_bounds_GPa": [216, 217], "shear_modulus_bounds_GPa": [176, 177], "universal_anisotropy_index": 0.02, "bulk_over_shear_modulus": 1.23, "young_moduli_along_x_y_z_GPa": [420, 420, 407], "linear_compressibilities_along_x_y_z_per_TPa": [1.61, 1.61, 1.41], "longitudinal_sound_speed_km_per_s": 9.34, "transverse_sound_speed_km_per_s": 5.84, "mean_sound_speed_km_per_s": 6.43, "debye_temperature_K": 847, "minimum_lattice_thermal_conductivity_W_per_m_K": 2.3}, "measured": ["The measured bulk modulus is 172 GPa, at room temperature, from the elastic constants, on a single crystal (quoted by Hermet et al., RSC Advances, 2015).", "The measured isotropic shear modulus is 153.3 GPa, at room temperature, from the elastic constants, on a single crystal (quoted by Hermet et al., RSC Advances, 2015).", "The measured isotropic Young's modulus is 354.6 GPa, at room temperature, from the elastic constants, on a single crystal (quoted by Hermet et al., RSC Advances, 2015).", "The measured isotropic Poisson's ratio is 0.16, at room temperature, from the elastic constants, on a single crystal (quoted by Hermet et al., RSC Advances, 2015).", "The measured hardness is 11.2 GPa, a Vickers hardness, on a {1-100} face, by microindentation, on a single crystal (Shishido et al., Journal of Alloys and Compounds, 2004).", "The measured Debye temperature is 793 K, from the elastic constants, on a single crystal (quoted by Hermet et al., RSC Advances, 2015).", "The measured elastic constants are C₁₁ = 372.2 GPa, C₁₂ = 45.3 GPa, C₁₃ = 82.6 GPa, C₃₃ = 385.2 GPa and C₄₄ = 149.1 GPa, at room temperature, on a single crystal (quoted by Hermet et al., RSC Advances, 2015).", "The measured elastic constant C₆₆ is 163.5 GPa (quoted by Kishida et al., Acta Materialia, 2022).", "Crystals usually soften as they warm, so a modulus that is measured at room temperature tends to lie below the true one at 0 K.", "A hardness depends on the load, and on the sample's defects and grain size.", "Measured: Poisson's ratio 0.18.", "Measured: Young's modulus 347 GPa.", "Measured: Young's modulus 354.6 GPa.", "Measured: density 4.988 g/cm³ (C40, X-ray).", "Measured: density 4.94 g/cm³.", "Measured: density 4.91 g/cm³ (C40).", "Measured: shear modulus 147 GPa."], "structure": {"cell": {"a": 4.365, "c": 6.314}, "sites": [["Cr", "3c", 0.5, 0, 0], ["Si", "6i", 0.1661, 0.3322, 0]], "relaxed_in": "r²SCAN", "starting_structure": "a measured one from the Crystallography Open Database"}, "ground_state": {"method": "r²SCAN", "program": "dft", "energy_above_hull_meV_per_atom": 21, "magnetic_order": "none"}, "notes_on_the_results": {"notes": ["The remaining notes are on the crystal's structure and ground state.", "The crystal lies 21 meV per atom above another structure of this formula, one from the Materials Project in space group I4/mmm."]}, "run_times": {"this_property": ["r²SCAN relaxation in a fixed cell for the elastic constants, 4 runs (9 atoms, 700 k-points): from 17 s (3 steps) to 36 s (5 steps) on 16 vCPUs (AMD EPYC), summing to 96 s."]}}